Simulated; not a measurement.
{"title": "H(g) + F* → HF(g), at a surface Si atom on otherwise H-covered 4H-SiC(11-20)", "sort": "abstraction by a radical", "process": "epitaxy on 4H-SiC from the vapour, or its doping, pretreatment or contamination", "equation": "H(g) + F* → HF(g)", "surface": "H-covered 4H-SiC(11-20): the unreconstructed a-plane. Each dangling bond bears H, except at the reacting site. The site is two bonded surface atoms (Si and C), of which the first bears F and the second H. The step takes place at the first of those two atoms. In the equation, * marks a group on the surface.", "molecules": ["atomic hydrogen"], "series": [{"series": "abstraction by a radical, as the reaction changes (crystal: 4H-SiC; face: (11-20); cover of the other sites: H; other atom's group: H; at a surface Si atom)", "what_changes": "the reaction", "here": "H(g) + F* → HF(g)"}, {"series": "abstraction by a radical, as the face changes (reaction: H(g) + F* → HF(g); crystal: 4H-SiC; cover of the other sites: H; other atom's group: H)", "what_changes": "the face", "here": "(11-20), at a surface Si atom"}], "method": {"slab": "The slab has 5 atomic layers, and was built at the bulk's r²SCAN+rVV10 lattice constants. Its lowest layer is held, as is the underside's ending of H. The top's reconstruction and cover were chosen, and weren't tested against others. For this record DFT relaxed all but the 32 held atoms of the slab's 112 (Si₄₀C₄₀H₃₁F), in a periodic cell of 10.65 by 10.07 Å at 90° (1.07 nm²) that is 25 Å high.", "dft": "Plane-wave PAW DFT in our DFT code, with a cutoff of 570 eV (around which the plane waves fade out), a 2×2 mesh of k-points shifted from Γ by 0.5 and 0.5 of a step, Gaussian smearing of 0.02 eV and a dipole correction. Each gas is one molecule in a box, at the same cutoff. Structures were converged on r²SCAN+rVV10's own forces, to 0.03 eV/Å unless a doubt says otherwise, by our optimiser, in which a learned potential only chooses the next point. Each energy is then a single point with a search for lower electronic states, magnetic ones included. The values in HSE06-D3(BJ), rev-vdW-DF2, RPBE and ωB97M-V are such single points on r²SCAN+rVV10's structures, and not those methods' own minima or saddles. RPBE has no dispersion term, so can put a state that dispersion binds, as it does a large adsorbed molecule, far too high.", "search": "Paths were searched with the potential PET-MAD (PET-MAD-S 1.6, learned from r²SCAN without spin), with D3(BJ) added. From 1 choice of reacting atoms it relaxed 301 poses with the bonds half made, tried to climb from 21 of them to saddles, and drove the bonds from 78 other starts, and found 8 paths, repeats included. 2 of the lowest paths were then tried in DFT. The record gives one that runs downhill from the gas if there is one, and otherwise the lowest, preferring those without side reactions. Each saddle has a negative curvature in DFT, and was followed down on both sides. A lower path, or another reaction altogether, may exist. Any barrier between the gas and the path's start wasn't searched for in DFT.", "clusters": "A value “on a cluster” is the slab's in ωB97M-V, plus the named method's less ωB97M-V's on C3H10FSi, which is cut from each structure around the reacting atoms, with H on its 7 cut bonds. A gas is its own cluster. Those runs are our DFT code's, all-electron and scalar-relativistic, with the functionals in x2c-TZVPPall with added diffuse functions, and with no counterpoise correction. CCSD(T) is on restricted Hartree–Fock orbitals, with a frozen core and frozen natural orbitals, in x2c-TZVPPall, and MP2 adds the step to x2c-QZVPPall with diffuse functions, without extrapolating. Whatever the cluster leaves out, such as most of a molecule's binding by dispersion, stays the hybrid's. As a test of the cut, the change from r²SCAN+rVV10 to ωB97M-V in the barrier differs by 0.04 eV between cluster and slab, or 3% of that value.", "zero_point_terms": "They are harmonic, from the vibrations of 8 atoms at and around the reacting bonds, with all the others held. Each is for r²SCAN+rVV10's own states, and needn't suit a method whose value is between others.", "warnings": "The optimiser's points go through the program's interface for dynamics, which can warn of a trajectory's energy whenever the search jumps to an unrelated structure. A real change of electronic state at a given structure shows against its single point, and is then listed as a doubt."}, "known_errors": ["This sort of step missed our check against measurements. Against 3 measured activation energies for an H atom to take hydrogen from silicon or diamond, with zero-point terms added and the lowest of our mechanisms for each, r²SCAN+rVV10 was off by 0.15 eV on average (131% of their mean size), and too low in each. Most of that error is diamond's, as silicon has almost no barrier.", "In 94 random steps of this kind, a second search with two to four times the tries found a path more than 0.1 eV lower, or one with no barrier, in 6, where barriers averaged 1.0 eV. Six slower ones hadn't ended, and neither search can find a mechanism that wasn't among its routes.", "On our structures, mostly of non-metals, VASP's single points repeated 133 of r²SCAN+rVV10's barriers to 0.008 eV on average (1% of their mean size), and 159 reaction energies to 0.012 eV (1%). A finer k-mesh moved such values by under 0.01 eV on average (under 1%), and by 0.17 eV at most.", "Energies are electronic ones, extrapolated to no smearing, with no zero-point, thermal or entropy terms and no spin–orbit coupling. They hold for this slab and coverage, and the slab's size wasn't varied for this case."], "doubts": ["Some of these results are doubtful; see the notes after them."], "reacting_bonds": {"site_and_mechanism": "the radical bonds to the F atom", "bonds_to_form": ["H113–F111"], "bonds_to_break": ["Si9–F111"]}, "outcome": "One saddle was found on the path.", "values": [{"quantity": "barrier", "definition": "The energy of the saddle less that of intermediate 1. That minimum lies above the reactants apart in ωB97M-V, so there the rise from the gas is larger.", "eV": {"r²SCAN+rVV10": 1.61, "CCSD(T) on a cluster": 2.03, "HSE06-D3(BJ)": 1.67, "rev-vdW-DF2": 1.26, "RPBE": 1.26, "ωB97M-V": 1.81}, "agreement": "The slab's 4 methods with dispersion span 0.55 eV, or 34% of r²SCAN+rVV10's value.", "zero_point_term_to_add_eV": {"r²SCAN+rVV10": 0.0}}, {"quantity": "saddle's energy from the gas", "definition": "The energy of the saddle less that of the reactants apart. It's negative where the saddle lies below the gas's level.", "eV": {"r²SCAN+rVV10": 1.54, "CCSD(T) on a cluster": 2.06, "HSE06-D3(BJ)": 1.64, "rev-vdW-DF2": 1.19, "RPBE": 1.33, "ωB97M-V": 1.85}, "agreement": "The slab's 4 methods with dispersion agree on the sign, and span 0.66 eV, or 43% of r²SCAN+rVV10's value. RPBE, without dispersion, has the same sign as r²SCAN+rVV10.", "zero_point_term_to_add_eV": {"r²SCAN+rVV10": 0.02}}, {"quantity": "reverse barrier", "definition": "The energy of the saddle less that of the path's end.", "eV": {"r²SCAN+rVV10": 1.15, "CCSD(T) on a cluster": 1.49, "HSE06-D3(BJ)": 1.26, "rev-vdW-DF2": 1.01, "RPBE": 1.14, "ωB97M-V": 1.21}, "agreement": "The slab's 4 methods with dispersion span 0.25 eV, or 22% of r²SCAN+rVV10's value.", "zero_point_term_to_add_eV": {"r²SCAN+rVV10": -0.18}}, {"quantity": "largest rise", "definition": "Each method's own largest rise from one state to a later one, between the reactants and the products, among the states that it calculated. In r²SCAN+rVV10 it's from intermediate 1 to the saddle.", "eV": {"r²SCAN+rVV10": 1.61, "CCSD(T) on a cluster": 2.06, "HSE06-D3(BJ)": 1.67, "rev-vdW-DF2": 1.26, "RPBE": 1.33, "ωB97M-V": 1.85}, "agreement": "The slab's 4 methods with dispersion span 0.59 eV, or 37% of r²SCAN+rVV10's value.", "zero_point_term_to_add_eV": {"r²SCAN+rVV10": 0.0}}, {"quantity": "adsorption energy", "definition": "The energy of intermediate 1 less that of the reactants apart. It's negative where the gas binds, before it reacts. Only places near the reacting sites were searched.", "eV": {"r²SCAN+rVV10": -0.07, "CCSD(T) on a cluster": 0.02, "HSE06-D3(BJ)": -0.03, "rev-vdW-DF2": -0.07, "RPBE": 0.07, "ωB97M-V": 0.03}, "agreement": "The slab's 4 methods with dispersion lie on both sides of zero, and span 0.10 eV. RPBE, without dispersion, has the opposite sign to r²SCAN+rVV10.", "zero_point_term_to_add_eV": {"r²SCAN+rVV10": 0.02}}, {"quantity": "reaction energy", "definition": "The energy of the products apart less that of the reactants apart. It's negative where the step releases energy. The surface after was relaxed from this path's end, and may not be in its lowest form.", "eV": {"r²SCAN+rVV10": 0.75, "CCSD(T) on a cluster": 0.79, "HSE06-D3(BJ)": 0.7, "rev-vdW-DF2": 0.51, "RPBE": 0.33, "ωB97M-V": 0.89}, "agreement": "The slab's 4 methods with dispersion agree on the sign, and span 0.38 eV, or 51% of r²SCAN+rVV10's value. RPBE, without dispersion, has the same sign as r²SCAN+rVV10.", "zero_point_term_to_add_eV": {"r²SCAN+rVV10": 0.16}}, {"quantity": "reaction energy before anything leaves", "definition": "The energy of the path's end less that of the reactants apart.", "eV": {"r²SCAN+rVV10": 0.39, "CCSD(T) on a cluster": 0.56, "HSE06-D3(BJ)": 0.39, "rev-vdW-DF2": 0.18, "RPBE": 0.19, "ωB97M-V": 0.63}, "agreement": "The slab's 4 methods with dispersion agree on the sign, and span 0.45 eV, or 115% of r²SCAN+rVV10's value. RPBE, without dispersion, has the same sign as r²SCAN+rVV10.", "zero_point_term_to_add_eV": {"r²SCAN+rVV10": 0.21}}, {"quantity": "desorption energy of what leaves", "definition": "The energy of the products apart less that of the path's end. It includes the surface's relaxation afterwards, and no barrier to it was searched for.", "eV": {"r²SCAN+rVV10": 0.35, "CCSD(T) on a cluster": 0.23, "HSE06-D3(BJ)": 0.32, "rev-vdW-DF2": 0.33, "RPBE": 0.13, "ωB97M-V": 0.25}, "agreement": "The slab's 4 methods with dispersion agree on the sign, and span 0.10 eV, or 29% of r²SCAN+rVV10's value. RPBE, without dispersion, has the same sign as r²SCAN+rVV10.", "zero_point_term_to_add_eV": {"r²SCAN+rVV10": -0.04}}], "rate_constants": {"about": "log₁₀ of rates in s⁻¹ over one saddle at one site, by harmonic transition-state theory. Each takes its method's energies, and r²SCAN+rVV10's quantum vibrations of the atoms that the zero-point terms cover, with those under 50 cm⁻¹ raised to that. The spread is that of the methods with dispersion. It isn't the whole error, since tunnelling, other paths, anharmonic motion and the other atoms' entropy are left out. None is given where a barrier is too low for the theory, or from a molecule that the method binds by under 3kT. They haven't been checked against measurements, and aren't rates of growth or etching.", "tables": [{"of": "From the gas over the saddle. It's for a free site and an ideal gas at 1 Torr, and holds while adsorbed molecules mostly desorb again. None is given where they would mostly fill the site.", "rates": [{"celsius": 1100, "log10_per_second": {"r²SCAN+rVV10": 0.4, "CCSD(T) on a cluster": -1.5, "HSE06-D3(BJ)": 0.0, "rev-vdW-DF2": 1.7, "RPBE": 1.1, "ωB97M-V": -0.7}, "spread_in_decades": 3.2}, {"celsius": 1350, "log10_per_second": {"r²SCAN+rVV10": 1.3, "CCSD(T) on a cluster": -0.3, "HSE06-D3(BJ)": 1.0, "rev-vdW-DF2": 2.4, "RPBE": 1.9, "ωB97M-V": 0.3}, "spread_in_decades": 2.7}, {"celsius": 1600, "log10_per_second": {"r²SCAN+rVV10": 2.0, "CCSD(T) on a cluster": 0.6, "HSE06-D3(BJ)": 1.7, "rev-vdW-DF2": 2.9, "RPBE": 2.5, "ωB97M-V": 1.1}, "spread_in_decades": 2.3}]}]}, "notes": ["Where two minima follow each other on the path, the saddle between them wasn't located. They can differ in conformation or in bonding."], "states": {"about": "All of these are r²SCAN+rVV10's, unless a key names another method. An atom's number is its place in the cell, and a bonded neighbour is any atom within about 1.3 times the sum of the covalent radii, which at a saddle can be a mere contact. Energies count from the surface before the step, with any arriving gas far away. An imaginary wavenumber is from DFT's curvature along a direction that the optimiser's model gave, so its size is a lower limit. Stiff vibrations are the harmonic ones above 1300 cm⁻¹, of the atoms around the reacting bonds alone. Atoms' moments are Hirshfeld's. A slab's gap and edges are those of the whole thin slab at its k-points, surface states and underside included, so they aren't the material's own. Those points omit Γ, so they can overstate even the slab's gap, and serve only to compare states. Where a molecule has no bound empty level, its LUMO is a state of its box. The dipole is the whole cell's, and is positive where its positive end is on top.", "in_order": [{"state": "the surface before the step", "is": "a minimum", "lengths_Å": {"Si9–F111": 1.61}, "stiff_vibrations_per_cm": [3023, 3036], "bonded_neighbours_Å": {"Si9": "F111 1.61, C8 1.85, C11 1.85, C23 1.86", "F111": "Si9 1.61"}, "bader_charges_e": {"Si9": 3.05, "F111": -0.89}, "gap_eV": {"r²SCAN+rVV10": 3.96, "HSE06-D3(BJ)": 4.57}, "band_edges_from_the_vacuum_eV": {"r²SCAN+rVV10": {"highest_filled": -5.76, "lowest_empty": -1.81}, "HSE06-D3(BJ)": {"highest_filled": -6.17, "lowest_empty": -1.6}}, "dipole_e_Å": -0.1}, {"state": "the arriving gas", "is": "an atom of H", "bonded_neighbours_Å": {"H113": "none"}, "bader_charges_e": {"H113": 0.0}, "moments_muB": {"molecule": 1.0, "H113": 1.0}}, {"state": "the path's start", "is": "a minimum", "energy_eV": -0.03, "lengths_Å": {"H113–F111": 2.95, "Si9–F111": 1.61}}, {"state": "intermediate 1", "is": "a minimum", "energy_eV": -0.07, "lengths_Å": {"H113–F111": 3.01, "Si9–F111": 1.61}, "stiff_vibrations_per_cm": [3020, 3035], "bonded_neighbours_Å": {"Si9": "F111 1.61, C8 1.85, C11 1.85, C23 1.86", "F111": "Si9 1.61", "H113": "none"}, "bader_charges_e": {"Si9": 3.05, "F111": -0.89, "H113": 0.0}, "moments_muB": {"cell": 1.0, "H113": 0.87}, "gap_eV": {"r²SCAN+rVV10": 2.97, "HSE06-D3(BJ)": 4.31}, "dipole_e_Å": -0.11}, {"state": "the saddle", "is": "a saddle", "energy_eV": 1.54, "lengths_Å": {"H113–F111": 1.1, "Si9–F111": 2.03}, "angles_deg": {"Si9–F111–H113": 165}, "imaginary_wavenumber_per_cm": 773, "stiff_vibrations_per_cm": [3031, 3040], "bonded_neighbours_Å": {"Si9": "C8 1.85, C11 1.86, C23 1.87, F111 2.03", "F111": "H113 1.10, Si9 2.03", "H113": "F111 1.10"}, "bader_charges_e": {"Si9": 2.67, "F111": -0.81, "H113": 0.32}, "moments_muB": {"cell": 1.0, "H113": 0.38, "Si9": 0.25, "F111": 0.12}, "gap_eV": {"r²SCAN+rVV10": 1.4, "HSE06-D3(BJ)": 1.64}, "dipole_e_Å": -0.16}, {"state": "the path's end", "is": "a minimum", "energy_eV": 0.39, "lengths_Å": {"H113–F111": 0.95, "Si9–F111": 3.27}, "stiff_vibrations_per_cm": [3031, 3035, 3355], "bonded_neighbours_Å": {"Si9": "C8 1.86, C11 1.87, C23 1.87", "F111": "H113 0.95", "H113": "F111 0.95"}, "bader_charges_e": {"Si9": 2.19, "F111": -0.74, "H113": 0.63}, "moments_muB": {"cell": 1.0, "Si9": 0.47}, "gap_eV": {"r²SCAN+rVV10": 1.82, "HSE06-D3(BJ)": 2.26}, "dipole_e_Å": -0.3}, {"state": "the surface after the step", "is": "a minimum", "stiff_vibrations_per_cm": [3029, 3033], "bonded_neighbours_Å": {"Si9": "C8 1.87, C11 1.88, C23 1.88"}, "bader_charges_e": {"Si9": 2.15}, "moments_muB": {"cell": 1.0, "Si9": 0.6}, "gap_eV": {"r²SCAN+rVV10": 1.9, "HSE06-D3(BJ)": 2.34}, "band_edges_from_the_vacuum_eV": {"r²SCAN+rVV10": {"highest_filled": -4.56, "lowest_empty": -2.66}, "HSE06-D3(BJ)": {"highest_filled": -4.84, "lowest_empty": -2.5}}, "dipole_e_Å": -0.01}, {"state": "the leaving gas", "is": "a molecule of HF", "lengths_Å": {"H113–F111": 0.92}, "stiff_vibrations_per_cm": [4092], "bonded_neighbours_Å": {"F111": "H113 0.92", "H113": "F111 0.92"}, "bader_charges_e": {"F111": -0.72, "H113": 0.72}, "homo_lumo_gap_eV": {"r²SCAN+rVV10": 9.74, "HSE06-D3(BJ)": 10.74}}]}, "structures": {"about": "Positions in Å of the reacting groups and the atoms that hold them, with the vacuum along +z. The slab is periodic in its plane, so two bonded atoms may be printed a cell apart. The minima and saddles are r²SCAN+rVV10's.", "the path's start": "C8 6.19 4.39 13.31; Si9 4.46 5.06 13.31; C11 4.46 6.92 13.31; C23 3.55 4.40 11.82; F111 3.73 4.58 14.67; H113 3.34 3.55 17.40", "the saddle": "C8 6.19 4.38 13.32; Si9 4.47 5.07 13.29; C11 4.46 6.93 13.32; C23 3.55 4.40 11.81; F111 3.76 4.57 15.13; H113 3.64 4.40 16.22", "the path's end": "C8 6.20 4.38 13.32; Si9 4.46 5.06 13.30; C11 4.46 6.93 13.32; C23 3.55 4.40 11.81; F111 2.94 3.98 15.98; H113 3.45 4.34 15.25"}, "notes_on_the_results": {"doubts": ["Another proposed path, which might be lower, came to nothing in DFT. It reacted in another way first.", "One of the potential's lowest adsorbed complexes reacted as DFT relaxed it, by this step or another, so there may be a way with no barrier, or a deeper well before the saddle."]}, "run_times": ["relaxations with the learned potential PET-MAD and D3(BJ) (112 atoms): 27 s on 8 vCPUs (AMD EPYC).", "search for the step's paths with the learned potential PET-MAD and D3(BJ), 2 runs (113 atoms): 5,593 to 7,875 s each on 16 vCPUs (AMD EPYC, Intel Xeon).", "r²SCAN+rVV10 relaxation in our DFT code, with the learned potential PET-MAD choosing the steps, 7 runs (111 to 113 atoms): 77 to 627 s each on 16 vCPUs (AMD EPYC, Intel Xeon, Intel Xeon 6975P-C).", "r²SCAN+rVV10 single point in our DFT code, with a search for lower electronic states, 11 runs (111 to 113 atoms): 134 to 514 s each on 16 vCPUs (AMD EPYC, Intel Xeon).", "r²SCAN+rVV10 relaxation of a molecule in our DFT code, with the learned potential PET-MAD choosing the steps, 3 runs (1 to 2 atoms): 19 to 53 s each on 8 vCPUs (AMD EPYC, Intel Xeon).", "r²SCAN+rVV10 single point of a molecule in our DFT code, with a search for lower electronic states, 3 runs (1 to 2 atoms): 17 to 44 s each on 8 vCPUs (AMD EPYC, Intel Xeon).", "r²SCAN+rVV10 search for saddles and their ends in our DFT code, with the learned potential PET-MAD choosing the steps, 2 runs (113 atoms): 6,492 to 15,927 s each on 16 vCPUs (Intel Xeon).", "search for the lowest product with the learned potential PET-MAD and D3(BJ) (113 atoms): 134 s on 16 vCPUs (AMD EPYC).", "rev-vdW-DF2 single point of a molecule in our DFT code, with a search for lower electronic states, 3 runs (1 to 2 atoms): 13 to 23 s each on 8 vCPUs (AMD EPYC, Intel Xeon).", "RPBE single point of a molecule in our DFT code, with a search for lower electronic states, 3 runs (1 to 2 atoms): 7 to 16 s each on 8 vCPUs (AMD EPYC, Intel Xeon).", "HSE06-D3(BJ) single point of a molecule in our DFT code, with a search for lower electronic states, 3 runs (1 to 2 atoms): 13 to 17 s each on 8 vCPUs (AMD EPYC, Intel Xeon).", "ωB97M-V single point of a molecule in our DFT code, with a search for lower electronic states, 3 runs (1 to 2 atoms): 34 to 61 s each on 8 vCPUs (AMD EPYC, Intel Xeon).", "rev-vdW-DF2 single point in our DFT code, with a search for lower electronic states, 3 runs (111 to 112 atoms): 72 to 138 s each on 16 vCPUs (AMD EPYC, Intel Xeon).", "RPBE single point in our DFT code, with a search for lower electronic states, 3 runs (111 to 112 atoms): 36 to 78 s each on 16 vCPUs (AMD EPYC, AMD EPYC 9R45).", "HSE06-D3(BJ) single point in our DFT code, with a search for lower electronic states, 2 runs (111 to 112 atoms): 354 to 1,471 s each on 16 vCPUs (AMD EPYC, Intel Xeon).", "ωB97M-V single point in our DFT code, with a search for lower electronic states, 2 runs (111 to 112 atoms): 1,263 to 2,061 s each on 16 vCPUs (AMD EPYC, Intel Xeon).", "r²SCAN+rVV10 force constants by finite differences in our DFT code, 7 runs (111 to 113 atoms): 497 to 1,046 s each on 16 vCPUs (AMD EPYC, Intel Xeon).", "r²SCAN+rVV10 force constants by finite differences in our DFT code, 3 runs (1 to 2 atoms): 31 to 45 s each on 8 vCPUs (AMD EPYC, Intel Xeon).", "HSE06-D3(BJ) single point in our DFT code, with a search for lower electronic states (112 atoms): 18 s on one H100.", "ωB97M-V single point in our DFT code, with a search for lower electronic states (112 atoms): 46 s on one H100.", "rev-vdW-DF2 single points on 4 structures in our DFT code, with a search for lower electronic states (113 atoms): 557 s on 16 vCPUs (AMD EPYC).", "RPBE single points on 4 structures in our DFT code, with a search for lower electronic states (113 atoms): 317 s on 16 vCPUs (AMD EPYC).", "HSE06-D3(BJ) single points on 4 structures in our DFT code, with a search for lower electronic states (113 atoms): 63 s on one H100.", "ωB97M-V single points on 4 structures in our DFT code, with a search for lower electronic states (113 atoms): 176 s on one H100.", "single points of a molecule or a capped cluster in HSE06-D3(BJ), ωB97M-V, r²SCAN+rVV10, in a triple-zeta basis, in our DFT code, 7 runs (1 to 15 atoms): 3 to 25 s each on 8 vCPUs (AMD EPYC, Intel Xeon).", "CCSD(T) of a molecule or a capped cluster in a triple-zeta basis, with MP2 in a quadruple-zeta one, in our DFT code, 7 runs (1 to 15 atoms): 2 to 147 s each on 8 vCPUs (AMD EPYC, Intel Xeon)."]}